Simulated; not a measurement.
{"formula": "Ag2GeSe2S", "space_group": "Cmc2_1", "property": "pair of antisites", "of": {"defect": "Ag and Ge on each other's sites", "charge": 0}, "method": {"name": "r²SCAN+rVV10 supercell, relaxed in a fixed cell", "program": "dft", "known_error": "It wasn't checked against measurement; in our tests larger cells changed it by up to 0.52 eV, and may change it by more where the two atoms aren't neighbours or leave their sites."}, "notes": ["Only the neutral defect was calculated, though in a crystal with a gap a charged one may cost less.", "The remaining notes are on the crystal's structure and ground state.", "r²SCAN+rVV10 puts Cu's and Ag's filled d levels too high, so such a compound's gap is typically 0.6 to 1.1 eV too narrow, and can close."], "caution": "Some of these results are doubtful; see the notes after them.", "values": {"energy_to_exchange_two_nearby_atoms_eV": null}, "structure": {"cell": {"a": 12.096, "b": 7.22, "c": 6.564}, "sites": [["Ag", "8b", 0.1376, 0.1498, 0], ["Ge", "4a", 0, 0.3439, 0.475], ["Se", "8b", 0.1633, 0.1955, 0.3924], ["S", "4a", 0, 0.3657, 0.8344]], "relaxed_in": "r²SCAN+rVV10", "starting_structure": "a calculated one from the Alexandria database"}, "ground_state": {"method": "r²SCAN+rVV10", "program": "dft", "energy_above_hull_meV_per_atom": 31, "magnetic_order": "none"}, "notes_on_the_results": {"notes": ["Its energy isn't settled. Of the 35 atoms over 5.2 Å away, it moves 3 by more than the 0.5 Å that is allowed. The largest such move is Se's 0.83 Å, so the supercell may be too small for it, or the crystal unstable. In a supercell of 72 atoms that repeats every 12.1 Å, the calculation gave 1.60 eV for the exchange of Ag–Ge (4.02 Å). A lone swap's energy in this crystal may be very different, so nothing here counts as a value. A learned potential (PET-OMat) gave DFT its first guess."]}, "run_times": {"this_property": ["The learned potential PET-OMat, relaxations of a supercell with an antisite pair (72 atoms, 4 defect positions): 2.0 min on 16 vCPUs (AMD EPYC).", "r²SCAN+rVV10 relaxation in a fixed cell, 9 runs (72 atoms, 8 k-points): from 2.1 min (spin-polarised, 2 steps) to 4.0 min (18 steps) on 16 vCPUs (AMD EPYC), summing to 25 min.", "r²SCAN+rVV10 single point, 13 runs (72 atoms): from 1.7 min (8 k-points, spin-polarised) to 4.7 min (3×3×3 k-mesh, spin-polarised) on 16 vCPUs (AMD EPYC), summing to 31 min.", "r²SCAN+rVV10 single point, 2 runs (12 atoms): 14 s (48 k-points) and 31 s (162 k-points) on 4 vCPUs (AMD EPYC).", "Together these used 16 vCPU-hours.", "Its runs, timed or not, include those on the perfect crystal."]}}